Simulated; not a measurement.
{"formula": "Yb5Si4", "space_group": "Pnma", "property": "relaxed structure and formation energy", "method": {"name": "r²SCAN", "program": "our DFT code", "known_error": "On alloys and other crystals with few anions or none in our tests, it missed measured formation enthalpies by 0.05 eV per atom and volumes by 1.5% on average. Its competing phases and elements may have used any of our builds. Put on one zero, their energies agreed within 0.13 meV per atom in nine of ten, but about one magnetic run in fifty ended in another state."}, "notes": ["The values with spin–orbit coupling rest on a further run, with no atom moved and the spins started along c. All the others leave it out. In our tests on six compounds, our DFT code and VASP differed by 0.01 eV per atom on average in the coupling's effect on the formation energy.", "The hull is built from a list of measured and predicted phases of these elements, in the same method. Most of those were relaxed by a learned potential and then loosely by DFT, which in a few left the potential's cell as it was.", "The states at the Fermi level are averaged over about 0.1 eV.", "A label such as Yb1 counts that element's sites, in the structure's order.", "The formation energy is relative to fcc Yb and diamond Si.", "r²SCAN binds trivalent Yb too weakly, by about 0.6 eV for each Yb atom beyond its usual error, and divalent YbCl₂ by 0.4, in our tests against measurement. It also puts Yb's filled 4f levels too high, which narrows the gap of a compound of divalent Yb or closes it."], "caution": "Some of these results are doubtful; see the notes after them.", "structure": {"cell": {"a": 7.325, "b": 14.81, "c": 7.715}, "sites": [["Yb", "4c", 0.145, 0.25, 0.0109], ["Yb", "8d", 0.0292, 0.5966, 0.6858], ["Yb", "8d", 0.1839, 0.6219, 0.177], ["Si", "4c", 0.0221, 0.25, 0.6012], ["Si", "4c", 0.2547, 0.25, 0.3795], ["Si", "8d", 0.1439, 0.0401, 0.9719]], "relaxed_in": "r²SCAN", "before_relaxation": {"source": "a measured one from the Crystallography Open Database", "space_group": "Pnma", "cell": {"a": 7.263, "b": 14.781, "c": 7.703}, "sites": [["Yb", "4c", 0.1522, 0.25, 0.0188], ["Yb", "8d", 0.0197, 0.5942, 0.6797], ["Yb", "8d", 0.1819, 0.622, 0.1765], ["Si", "4c", 0.022, 0.25, 0.6178], ["Si", "4c", 0.26, 0.25, 0.388], ["Si", "8d", 0.1466, 0.0385, 0.9715]]}}, "values": {"formation_energy_eV_per_atom": -0.713, "energy_above_hull_meV_per_atom": 0, "cohesive_energy_eV_per_atom": 3.91, "band_gap_eV": 0.0, "states_at_fermi_level_per_eV_per_atom": 2.2, "unenhanced_sommerfeld_coefficient_mJ_per_K2_per_mol_of_atoms": 5.19, "density_g_per_cm3": 7.76, "volume_Å3_per_atom": 23.25, "magnetic_order": "ferromagnetic", "kind_of_order_is_decided_in_this_method": false, "net_moment_μB_per_formula_unit": 1.98, "formation_energy_with_spin_orbit_eV_per_atom": -0.746, "band_gap_with_spin_orbit_eV": 0.0, "states_at_fermi_level_with_spin_orbit_per_eV_per_atom": 3.74, "dimensions_of_bonding": 3, "is_polar": false, "nearest_neighbours_Å": {"Si–Si": 2.41, "Yb–Si": 2.87}, "neighbours": {"Yb1": "6 Si at 2.89 to 3.29 Å and 8 Yb at 3.39 to 3.56 Å", "Yb2": "7 Si (6 at 3.03 to 3.19 and 1 at 3.68 Å) and 8 Yb at 3.50 to 3.97 Å", "Yb3": "6 Si at 2.87 to 3.01 Å and 9 Yb at 3.39 to 3.97 Å", "Si1": "1 Si at 2.41 Å and 8 Yb at 2.89 to 3.29 Å", "Si2": "1 Si at 2.41 Å and 8 Yb at 2.95 to 3.15 Å", "Si3": "1 Si at 2.46 Å and 8 Yb (7 at 2.87 to 3.12 and 1 at 3.68 Å)"}, "lowest_mixture_of_other_formulas": [{"formula": "YbSi", "space_group": "Cmcm", "share_of_atoms": 0.556, "formation_energy_eV_per_atom": -0.732, "structure_is_from": "the Materials Project"}, {"formula": "Yb5Si3", "space_group": "I4/mcm", "share_of_atoms": 0.444, "formation_energy_eV_per_atom": -0.662, "structure_is_by_analogy": true}], "energy_above_that_mixture_meV_per_atom": -13}, "measured": ["Measured at 293 K: a = 7.263 Å, b = 14.781 Å and c = 7.703 Å (Černý and Alami-Yadri, Acta Crystallographica E, 2003; COD 2201753). The relaxed volume is 1.2% larger. In the measured cell, the relaxed fractional coordinates put every atom within 0.13 Å of its measured place.", "Measured: formation enthalpy -478.8 kJ/mol, or -0.5514 eV/atom (298 K, Knudsen effusion mass spectrometry and weight loss).", "Measured: formation enthalpy -478.8 kJ/mol (298 K, Knudsen effusion mass spectrometry and weight loss).", "Measured: volume 22.97 Å³/atom (293 K, diffraction)."], "notes_on_the_results": {"notes": ["DFT reaches this structure both by itself and after a learned potential has taken the relaxation's first steps. No distortion of lower symmetry was looked for, except any that an order of spins or orbitals brings, so the crystal may be unstable against one.", "Learned potentials relaxed some other structures of this formula and put them higher, and DFT didn't calculate them, so one may still be lower. The nearest is in space group P4_12_12, and is estimated to lie about 5 meV per atom higher.", "The relaxed crystal is itself among the listed phases, one from the Materials Project, and the Materials Project or the COD lists a sample in its space group.", "The magnetic order is undecided, since the lowest states are too close to rank with confidence. DFT often gives a metal weak moments that the real one lacks, so this one's may not be real.", "Spin–orbit coupling's change in the states at the Fermi level is so large that it may come from a sharp peak in the density of states, and is then unreliable.", "Spin–orbit coupling takes its largest spin moment from 0.37 to 0.24 μB."]}, "run_times": {"relaxation_and_ground_state": ["The learned potential PET-MAD, first guess at the structure, which DFT may not use (36 atoms): 12 s on 4 vCPUs (Intel Xeon).", "Our DFT code, r²SCAN single point, 50 runs (36 atoms): from 61 s (12 k-points, spin-polarised) to 18 min (48 k-points, spin-polarised, light settings) on 4 vCPUs, summing to 5.0 h.", "Our DFT code, r²SCAN single point, 32 runs (spin-polarised): from 28 s (36 atoms, 18 k-points) to 3.7 min (36 atoms, 120 k-points) on 16 vCPUs, summing to 57 min.", "Our DFT code, r²SCAN single point, 9 runs (36 atoms, spin-polarised): from 4 s (48 k-points, light settings) to 11 s (120 k-points) on one H100 GPU, summing to 59 s.", "Our DFT code, r²SCAN relaxation (36 atoms, 48 k-points, spin-polarised, 6 steps): 1.7 min on 16 vCPUs (AMD EPYC).", "Our DFT code, r²SCAN relaxation (36 atoms, 18 k-points, spin-polarised, 4 steps): 5 s on one H100 GPU.", "Our DFT code, r²SCAN single point with band energies, 2 runs (36 atoms, 120 k-points, spin-polarised): 3.6 min (bands at 34 k-points) and 4.8 min (bands at 86 k-points) on 16 vCPUs (Intel Xeon).", "Our DFT code, r²SCAN single point with band energies (36 atoms, 120 k-points, bands at 20 k-points, spin-polarised): 8 s on one H100 GPU.", "Our DFT code, r²SCAN single point with density of states (36 atoms, 24 k-points, 192-point k-mesh for the density of states, spin-polarised): 8 s on one H100 GPU.", "Our DFT code, r²SCAN+SOC single point with density of states (36 atoms, 24 k-points, 192-point k-mesh for the density of states): 4.7 min on 16 vCPUs (AMD EPYC).", "Together these used 39 vCPU-hours and 80 s of an H100."]}}